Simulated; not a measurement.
{"formula": "Pd7Zn", "space_group": "Fm-3m", "property": "orbital make-up of the electronic states", "method": {"name": "r²SCAN, with Löwdin's projections of the states", "program": "our DFT code", "known_error": "In our tests on 61 crystals, our DFT code and VASP agreed within 0.05 eV on a centre and 1 point on a share nine times in ten, but another choice of orbitals often changes a share by 10 to 60% of itself, and typically moves a centre by 0.1 eV, or by 0.3 for an early metal's d and 0.7 for a metal's p."}, "notes": ["Our DFT code projects the states on free atoms' orbitals, made orthogonal by Löwdin's method, and our own script averages over energy, so counts and shares are approximate.", "A shell's centre is the mean energy of the middle 80% of its filled states, over all its element's atoms, and its marks are the means around their 10% and 90% points. Its count includes its share of the bonds, so a formally empty shell has one too.", "In our tests against measurement (in arXiv:1505.05245 and arXiv:2007.11150), r²SCAN put the d states of Zn and Cd 1.6 to 3.2 eV too high.", "Energies are from the Fermi level, and states are counted down to −12 eV, or −17 for Zn 3d. A shell may have gaps between its marks, so its centre is a mean and needn't be a level. Weight in a distant band can pull a mark far out, and the centre too.", "Densities of states are of both spins, and are converged to about 5%, except beside narrow peaks and in dips. Those at the Fermi level are averaged over about 0.1 eV, so beside a steep edge they take in its tail.", "The rest of the states lies in shells that aren't named, such as most elements' outer s, or in no orbital, as between the atoms. Most metals' empty p shells aren't projected on, so their neighbours' counts and shares take in part of that weight."], "caution": "The crystal's structure or ground state is in some doubt; see the notes after the results.", "values": {"filled_shells": {"Pd 4d": {"electrons_per_atom": 9.3, "centre_eV": -2.61, "lower_mark_eV": -4.7, "upper_mark_eV": -0.6}, "Zn 3d": {"electrons_per_atom": 10.0, "centre_eV": -7.0, "lower_mark_eV": -7.1, "upper_mark_eV": -6.5}}, "states_at_the_fermi_level_per_eV_per_atom": 1.36, "mean_states_per_eV_per_atom_in_ranges_from_the_fermi_level": {"−1.5 to 0 eV": 1.6, "−0.3 to 0 eV": 1.38, "0 to 0.3 eV": 0.85, "0 to 1.5 eV": 0.41}, "shares_at_the_fermi_level_percent": {"Pd 4d": 92, "the rest": 8}, "states_at_the_fermi_level_per_eV_per_atom_of_its_element": {"Pd 4d": 1.43, "Zn 3d": 0.005}}, "structure": {"cell": {"a": 7.777}, "sites": [["Pd", "4a", 0, 0, 0], ["Pd", "24d", 0, 0.25, 0.25], ["Zn", "4b", 0.5, 0.5, 0.5]], "relaxed_in": "r²SCAN", "starting_structure": "a calculated one from the Open Quantum Materials Database"}, "ground_state": {"method": "r²SCAN", "program": "our DFT code", "energy_above_hull_meV_per_atom": 8, "magnetic_order": "ferromagnetic", "kind_of_order_is_decided_in_this_method": false}, "notes_on_the_results": {"notes": ["Within 1.5 eV of the Fermi level the density of states, per eV and atom and averaged over about 0.1 eV, is highest (2.25) at −1.35 eV. Within 1.5 eV of the Fermi level it is lowest (0.25) at +0.65 eV.", "The remaining notes are on the crystal's structure and ground state.", "The magnetic order is undecided, since the lowest states are too close to rank with confidence. DFT often gives a metal weak moments that the real one lacks, so this one's may not be real."]}, "run_times": {"this_property": ["Our DFT code, r²SCAN single point with density of states, 2 runs (8 atoms, 15×15×15 k-mesh for the density of states, spin-polarised): 24 s (12×12×12 k-mesh) and 30 s (8×8×8 k-mesh) on 16 vCPUs."]}}